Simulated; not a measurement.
{"formula": "C4H7N5O", "space_group": "P-1", "property": "Bader charges", "method": {"name": "r²SCAN+rVV10, with Bader's analysis of the density", "program": "our DFT code", "known_error": "In our tests on over 100 crystals, our DFT code's and VASP's mean charges of an element differed by 0.01 e in the median, and by about 0.3 e at most, in perchlorates, where our DFT code's match a calculation with all the electrons."}, "notes": ["Sites are numbered by element in the order of the structure's list, and are given only where an element's atoms differ by 0.05 e or more.", "A Bader charge is not an oxidation state: in a salt it's usually smaller, and in an alloy it also counts how the atoms share the space.", "Our own script averages the atoms' charges, and gives any maximum of the density on a bond between two like atoms of a non-metal or metalloid to those atoms.", "The remaining notes are on the crystal's structure and ground state.", "In a crystal of molecules, the gap in r²SCAN+rVV10 was typically 35 to 45% narrower than by G₀W₀ in our tests."], "values": {"mean_charges_e": {"C": 1.18, "H": 0.31, "O": -1.23, "N": -1.13}, "charges_of_unlike_sites_e": {"C1": 1.49, "C2": 1.62, "C3": -0.03, "C4": 1.66, "H1": 0.05, "H2": 0.43, "H3": 0.07, "H4": 0.08, "H5": 0.5, "H6": 0.49, "H7": 0.52, "N1": -0.95, "N2": -1.27, "N3": -0.81, "N4": -1.27, "N5": -1.33}, "mean_basin_volumes_Å3": {"C": 6.1, "H": 4.2, "O": 17.6, "N": 14.0}}, "structure": {"cell": {"a": 5.119, "b": 7.58, "c": 8.38, "alpha": 67.45, "beta": 86.64, "gamma": 71.29}, "sites": [["C", "2i", 0.0284, 0.1299, 0.1244], ["C", "2i", 0.1089, 0.215, 0.4998], ["C", "2i", 0.2201, 0.6877, 0.9127], ["C", "2i", 0.2299, 0.7797, 0.3415], ["H", "2i", 0.1902, 0.5663, 0.0267], ["H", "2i", 0.2368, 0.4289, 0.3247], ["H", "2i", 0.2525, 0.6424, 0.8024], ["H", "2i", 0.4026, 0.7223, 0.9354], ["H", "2i", 0.3868, 0.4072, 0.6524], ["H", "2i", 0.4541, 0.1874, 0.3684], ["H", "2i", 0.4801, 0.1735, 0.8311], ["O", "2i", 0.2204, 0.1156, 0.0308], ["N", "2i", 0.03, 0.9677, 0.2747], ["N", "2i", 0.1463, 0.6634, 0.4839], ["N", "2i", 0.1922, 0.0309, 0.6207], ["N", "2i", 0.2572, 0.2812, 0.3632], ["N", "2i", 0.4649, 0.7226, 0.2705]], "relaxed_in": "r²SCAN+rVV10", "starting_structure": "a measured one from the Crystallography Open Database"}, "ground_state": {"method": "r²SCAN+rVV10", "program": "our DFT code", "energy_above_hull_meV_per_atom": 131, "magnetic_order": "none"}, "run_times": {"this_property": ["Our DFT code, r²SCAN+rVV10 single point with Bader charges (34 atoms, 160 k-points): 20 s on 16 vCPUs (AMD EPYC)."]}}